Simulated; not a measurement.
{"formula": "CoTi3Sn2(PO4)6", "space_group": "P1", "property": "orbital make-up of the electronic states", "method": {"name": "r²SCAN+U (U = 2.3 eV on Co and 1.4 eV on Ti), with Löwdin's projections of the states", "program": "our DFT code", "known_error": "In our tests on eleven compounds of Cr to Ni, VASP's U, which acts on other orbitals than our DFT code's, gave the d states 1 to 9 points more of the valence edge, in one made the lowest empty state another band's, and moved the d states' centre up by up to 0.4 eV and the anion's p down by up to 0.6 in the five where those were compared, while another choice of orbitals often changes a share by 10 to 60% of itself."}, "notes": ["Our DFT code projects the states on free atoms' orbitals, made orthogonal by Löwdin's method, and our own script averages over energy, so counts and shares are approximate.", "A shell's centre is the mean energy of the middle 80% of its filled states, over all its element's atoms, and its marks are the means around their 10% and 90% points. Its count includes its share of the bonds, so a formally empty shell has one too.", "What a shell has below the lowest energy that is counted, as in the 2s bands of N, O and F, is left out, so its count can be short.", "Energies are from the valence-band top, and states are counted down to −12 eV, or −17 for Sn 5s. A shell may have gaps between its marks, so its centre is a mean and needn't be a level. Weight in a distant band can pull a mark far out, and the centre too.", "The U lowers the filled states of the shell that it acts on and raises the empty ones, so these figures depend on its size.", "The shares of the highest filled and the lowest empty state are means over any states that are degenerate with them. Those within 0.3 eV can differ, since a flatter band nearby can outweigh that state.", "The rest of the states lies in shells that aren't named, such as most elements' outer s, or in no orbital, as between the atoms. Most metals' empty p shells aren't projected on, so their neighbours' counts and shares take in part of that weight.", "These states are calculated without spin–orbit coupling, which would split Sn 5p.", "The remaining notes are on the crystal's structure and ground state.", "In our tests on oxides, the gap in r²SCAN with a U missed measured ones by 0.5 eV on average, and was about as often too wide as too narrow.", "r²SCAN+U can choose the wrong magnetic order, or give one to a crystal that really has none.", "With a U, an order of the d orbitals can distort a crystal far more than it really does."], "caution": "The crystal's structure or ground state is in some doubt; see the notes after the results.", "structure": {"cell": {"a": 8.331, "b": 8.35, "c": 9.147, "alpha": 90.12, "beta": 117.02, "gamma": 119.92}, "sites": [["Co", "1a", 0, 0, 0], ["Ti", "1a", 0.3698, 0.1873, 0.5601], ["Ti", "1a", 0.3878, 0.6968, 0.0866], ["Ti", "1a", 0.9749, 0.4896, 0.4669], ["Sn", "1a", 0.6467, 0.3259, 0.9766], ["Sn", "1a", 0.7324, 0.87, 0.6053], ["P", "1a", 0.1746, 0.7998, 0.2734], ["P", "1a", 0.1873, 0.8794, 0.7771], ["P", "1a", 0.4623, 0.5872, 0.778], ["P", "1a", 0.4705, 0.381, 0.2724], ["P", "1a", 0.8912, 0.0955, 0.2726], ["P", "1a", 0.8964, 0.3138, 0.7783], ["O", "1a", 0.008, 0.868, 0.7981], ["O", "1a", 0.0713, 0.49, 0.9358], ["O", "1a", 0.0808, 0.6154, 0.325], ["O", "1a", 0.0813, 0.7326, 0.6107], ["O", "1a", 0.0841, 0.1131, 0.44], ["O", "1a", 0.2559, 0.5283, 0.6113], ["O", "1a", 0.3215, 0.0827, 0.7585], ["O", "1a", 0.3228, 0.1963, 0.1279], ["O", "1a", 0.3231, 0.975, 0.4404], ["O", "1a", 0.3304, 0.8066, 0.2239], ["O", "1a", 0.3451, 0.8608, 0.9344], ["O", "1a", 0.4175, 0.532, 0.2257], ["O", "1a", 0.4417, 0.5855, 0.9348], ["O", "1a", 0.4587, 0.35, 0.4376], ["O", "1a", 0.5119, 0.4337, 0.7585], ["O", "1a", 0.6518, 0.7867, 0.8002], ["O", "1a", 0.6733, 0.2439, 0.7587], ["O", "1a", 0.6916, 0.8917, 0.223], ["O", "1a", 0.7073, 0.47, 0.3258], ["O", "1a", 0.8536, 0.2423, 0.325], ["O", "1a", 0.8778, 0.3552, 0.6121], ["O", "1a", 0.9291, 0.1466, 0.7991], ["O", "1a", 0.9392, 0.1348, 0.1322], ["O", "1a", 0.994, 0.8068, 0.1322]], "relaxed_in": "r²SCAN+U (U = 2.3 eV on Co and 1.4 eV on Ti)", "starting_structure": "a calculated one from the Materials Project"}, "values": {"filled_shells": {"Co 3d": {"electrons_per_atom": 7.2, "centre_eV": -2.15, "lower_mark_eV": -5.1, "upper_mark_eV": -0.1}, "Ti 3d": {"electrons_per_atom": 1.9, "centre_eV": -4.79, "lower_mark_eV": -8.1, "upper_mark_eV": -2.0}, "Sn 5s": {"electrons_per_atom": 1.8, "centre_eV": -3.49, "lower_mark_eV": -8.4, "upper_mark_eV": -0.7}, "Sn 5p": {"electrons_per_atom": 0.9, "centre_eV": -3.54, "lower_mark_eV": -7.6, "upper_mark_eV": -0.7}, "P 3p": {"electrons_per_atom": 1.0, "centre_eV": -6.0, "lower_mark_eV": -7.3, "upper_mark_eV": -3.2}, "O 2p": {"electrons_per_atom": 5.0, "centre_eV": -3.79, "lower_mark_eV": -7.4, "upper_mark_eV": -1.4}}, "shares_within_0.3_eV_of_the_valence_band_top_percent": {"Co 3d": 75, "O 2p": 21, "Sn 5s": 1, "Ti 3d": 1, "P 3p": 1, "Sn 5p": 1, "the rest": 2}, "shares_within_0.3_eV_of_the_conduction_band_bottom_percent": {"Ti 3d": 81, "O 2p": 12, "P 3p": 2, "Sn 5p": 1, "the rest": 3}, "shares_of_the_highest_filled_state_percent": {"Co 3d": 74, "O 2p": 23, "P 3p": 1, "the rest": 1}, "shares_of_the_lowest_empty_state_percent": {"Ti 3d": 82, "O 2p": 11, "P 3p": 2, "Sn 5p": 1, "the rest": 4}, "other_spins_edge_below_the_valence_band_top_eV": 0.44, "other_spins_edge_above_the_conduction_band_bottom_eV": 0.0, "top_and_bottom_have_opposite_spins": false}, "ground_state": {"method": "r²SCAN+U", "program": "our DFT code", "energy_above_hull_meV_per_atom": 5, "magnetic_order": "ferromagnetic", "kind_of_order_is_decided_in_this_method": false}, "notes_on_the_results": {"notes": ["The remaining notes are on the crystal's structure and ground state.", "The crystal's structure is within 0.1 Å of space group R3.", "The crystal's relaxation began in space group R3 with 36 atoms in the primitive cell, and didn't keep that symmetry.", "The magnetic order is undecided, since the lowest states are too close to rank with confidence. The spins lie 8.3 Å or more apart and hardly couple, so they would be paramagnetic at all but the lowest temperatures.", "The electrons with a U may settle in several states, and this is the lowest that a search found in this cell."]}, "run_times": {"this_property": ["Our DFT code, r²SCAN+U single point with density of states (36 atoms, 4×4×4 k-mesh, 504-point k-mesh for the density of states, spin-polarised): 11 min on 16 vCPUs (AMD EPYC)."]}}